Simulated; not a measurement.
{"formula": "MnFe3Co4", "space_group": "Im-3m", "property": "orbital make-up of the electronic states", "method": {"name": "r²SCAN, with Löwdin's projections of the states", "program": "our DFT code", "known_error": "In our tests on 61 crystals, our DFT code and VASP agreed within 0.05 eV on a centre and 1 point on a share nine times in ten, but another choice of orbitals often changes a share by 10 to 60% of itself, and typically moves a centre by 0.1 eV, or by 0.3 for an early metal's d and 0.7 for a metal's p."}, "notes": ["Our DFT code projects the states on free atoms' orbitals, made orthogonal by Löwdin's method, and our own script averages over energy, so counts and shares are approximate.", "A shell's centre is the mean energy of the middle 80% of its filled states, over all its element's atoms, and its marks are the means around their 10% and 90% points. Its count includes its share of the bonds, so a formally empty shell has one too.", "Energies are from the Fermi level, and states are counted down to −12 eV. A shell may have gaps between its marks, so its centre is a mean and needn't be a level. Weight in a distant band can pull a mark far out, and the centre too.", "Densities of states are of both spins, and are converged to about 5%, except beside narrow peaks and in dips. Those at the Fermi level are averaged over about 0.1 eV, so beside a steep edge they take in its tail.", "The remaining notes are on the crystal's structure and ground state.", "r²SCAN can give a metal moments that are too large, or that the real one lacks, and can choose the wrong order."], "caution": "Some of these results are doubtful; see the notes after them.", "structure": {"cell": {"a": 5.688}, "sites": [["Mn", "2a", 0, 0, 0], ["Fe", "6b", 0, 0.5, 0.5], ["Co", "8c", 0.25, 0.25, 0.25]], "relaxed_in": "r²SCAN", "starting_structure": "a calculated one, made by putting other elements into a structure from the Materials Project or the Crystallography Open Database and relaxing it with the learned potential PET-OMat"}, "values": {"filled_shells": {"Mn 3d": {"electrons_per_atom": 5.8, "centre_eV": -2.28, "lower_mark_eV": -4.6, "upper_mark_eV": -1.0}, "Fe 3d": {"electrons_per_atom": 6.6, "centre_eV": -3.25, "lower_mark_eV": -5.2, "upper_mark_eV": -1.5}, "Co 3d": {"electrons_per_atom": 7.8, "centre_eV": -2.52, "lower_mark_eV": -4.6, "upper_mark_eV": -1.1}}, "states_at_the_fermi_level_per_eV_per_atom": 0.17, "mean_states_per_eV_per_atom_in_ranges_from_the_fermi_level": {"−1.5 to 0 eV": 1.01, "−0.3 to 0 eV": 0.16, "0 to 0.3 eV": 0.21, "0 to 1.5 eV": 0.71}, "shares_at_the_fermi_level_percent": {"Co 3d": 22, "Fe 3d": 21, "Mn 3d": 15, "the rest": 42}, "states_at_the_fermi_level_per_eV_per_atom_of_its_element": {"Mn 3d": 0.21, "Fe 3d": 0.094, "Co 3d": 0.076}}, "ground_state": {"method": "r²SCAN", "program": "our DFT code", "energy_above_hull_meV_per_atom": 0, "magnetic_order": "ferromagnetic"}, "notes_on_the_results": {"notes": ["Within 1.5 eV of the Fermi level the density of states, per eV and atom and averaged over about 0.1 eV, is highest (2.45) at −1.30 eV. It stays above half of that from −2.78 to −0.98 eV. Within 1.5 eV of the Fermi level it is lowest (0.16) at −0.25 eV.", "The rest of the states lies in shells that aren't named, such as most elements' outer s, or in no orbital, as between the atoms. At the Fermi level it is so large that the named shells are a poor description. Most metals' empty p shells aren't projected on, so their neighbours' counts and shares take in part of that weight."]}, "run_times": {"this_property": ["Our DFT code, r²SCAN single point with density of states (8 atoms, 9×9×9 k-mesh, 16×16×16 k-mesh for the density of states, spin-polarised): 18 s on 16 vCPUs (AMD EPYC)."]}}